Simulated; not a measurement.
{"formula": "Mg6AgSn5", "space_group": "Cmmm", "property": "Mössbauer parameters", "of": {"nucleus": "119Sn"}, "method": {"name": "r²SCAN", "program": "dft", "known_error": "In our tests its isomer shifts missed 27 measured ones by 0.12 mm/s on average, and its splittings were typically a quarter off, and too large for tin(II)."}, "notes": ["The parameters are for atoms at rest. Velocities are for the γ ray of 23.87 keV. The splitting has the sign of eQVzz, for the excited level's tabulated quadrupole moment Q of −132 mb (Stone, IAEA, INDC(NDS)-0833, 2021). A site's number counts its element's sites in the structure's order.", "The isomer shift is against CaSnO₃ or SnO₂, from the density at the nucleus by a straight line that is fitted to the measured shifts of 27 sites. How well it ranks similar crystals hasn't been tested.", "Spin–orbit coupling is left out, which can move the gradients at and beside Sn. In our tests it moved some heavy elements' by next to nothing, and Bi's in Bi₂Se₃ by over half.", "The remaining notes are on the crystal's structure and ground state.", "r²SCAN puts grey tin, the reference for Sn, about 0.1 eV per atom too far below white tin, the metal (against the real difference in Mehl et al., arXiv:2010.07168). So a metal's formation energy can be about 0.1 eV too high for each Sn atom, as our fit to measured intermetallics also finds, with a wide scatter. That changes its energy above the hull only where elemental Sn is a competing phase."], "caution": "Some of these results are doubtful; see the notes after them.", "values": {"sites": {"Sn1": {"isomer_shift_mm_per_s": 2.21, "quadrupole_splitting_mm_per_s": -0.54, "Vzz_1e21_V_per_m2": 5.98, "asymmetry": 0.79, "Vzz_axis": "along c (towards a neighbouring Ag)"}, "Sn2": {"isomer_shift_mm_per_s": 2.46, "quadrupole_splitting_mm_per_s": -0.54, "Vzz_1e21_V_per_m2": 6.0, "asymmetry": 0.72, "Vzz_axis": "along c (towards a neighbouring Sn)"}, "Sn3": {"isomer_shift_mm_per_s": 2.59, "quadrupole_splitting_mm_per_s": null}}, "mean_isomer_shift_mm_per_s": 2.46}, "structure": {"cell": {"a": 5.295, "b": 16.117, "c": 6.422}, "sites": [["Mg", "4k", 0, 0, 0.249], ["Mg", "8n", 0, 0.3447, 0.2437], ["Ag", "2b", 0.5, 0, 0], ["Sn", "2c", 0.5, 0, 0.5], ["Sn", "4i", 0, 0.1672, 0], ["Sn", "4j", 0, 0.1805, 0.5]], "relaxed_in": "r²SCAN", "starting_structure": "a calculated one from the Alexandria database"}, "ground_state": {"method": "r²SCAN", "program": "dft", "energy_above_hull_meV_per_atom": 141, "magnetic_order": "none"}, "notes_on_the_results": {"notes": ["At Sn2, a coarser mesh of k-points changes the quadrupole splitting by 0.06 mm/s.", "At Sn3 the quadrupole splitting comes out as 0.08 mm/s in size. That isn't given as a value, since a coarser mesh of k-points changes it by 0.06 mm/s.", "By Löwdin's projections, Sn1's valence shell holds 1.78 s and 3.88 p electrons, of which the p orbital along the axis of Vzz holds 1.30 electrons, and the two across it 1.29 each on average; Sn2's valence shell holds 1.77 s and 3.52 p electrons, of which the p orbital along the axis of Vzz holds 0.98 electrons, and the two across it 1.27 each on average. These counts move charge from anions to cations, so they compare only between sites with like neighbours, and to about 0.03 electron. In our tests such counts followed large changes of a gradient, but not always those of about 10%. In a few test crystals an s electron was worth about +3.6 mm/s of shift, and a p electron −0.4."]}, "run_times": {"this_property": ["r²SCAN single point with electric field gradients, 2 runs (12 atoms): 10 s (320 k-points) and 17 s (672 k-points) on 16 vCPUs (AMD EPYC).", "r²SCAN single point (12 atoms, 320 k-points): 17 s on 16 vCPUs (AMD EPYC).", "Together these used 12 vCPU-minutes."]}}